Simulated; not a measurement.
{"formula": "ZnBeSe2", "space_group": "I-42d", "property": "point defect", "of": {"defect": "Zn vacancy"}, "method": {"name": "HSE06 supercell at one k-point, with the atoms held where r²SCAN left them after a search in PBEsol, and corrected for its size", "program": "VASP 6.6.1, with our DFT code for the band gap and the permittivities, and pydefect 0.10.1 for the correction", "known_error": "This sort of defect wasn't checked systematically, but donors' levels deeper than 0.1 eV were 0.3 eV from measured ones on average, and anion vacancies' 0.5 eV; it binds localised holes less deeply than our study in r²SCAN, by up to 2 eV in the widest gaps."}, "notes": ["Charges from +4 to −2 were calculated, in a supercell of 48 atoms whose images lie 10.1 Å apart. There, at one mean-value k-point, away from Γ, VASP relaxed 33 defect structures with PBEsol, and then, with r²SCAN, the best at each charge that the defect held. A relaxation stops, often at its first step in the second functional, once it is predicted to gain under 4 meV more in the first or 8 meV in the second, and that gain is counted. One that runs out of steps may have up to 50 meV left. The size correction (after Kumagai and Oba) uses a static permittivity of 8.6 to 8.7 by axis.", "At a charge of 0 or above, the vacancy's holes can bond the anions around it in many ways. So further starting structures brought those anions together, or moved one towards the empty site. The most promising new structures, if any, were also relaxed in r²SCAN, and count where it finds them clearly lower. A still lower one isn't ruled out.", "The remaining notes are on the crystal's structure and ground state.", "The gap in r²SCAN is typically 20 to 30% too narrow, by our tests."], "caution": "Some of these results are doubtful; see the notes after them.", "structure": {"cell": {"a": 5.434, "c": 10.711}, "sites": [["Zn", "4a", 0, 0, 0], ["Be", "4b", 0, 0, 0.5], ["Se", "8d", 0.2815, 0.25, 0.125]], "relaxed_in": "r²SCAN", "starting_structure": "a calculated one, made by putting other elements into a structure from the Materials Project or the Crystallography Open Database and relaxing it with the learned potential PET-OMat"}, "values": {"host_band_gap_eV": 3.61, "stable_charges": null, "transition_levels": [{"charges": "+2/-1", "above_valence_band_eV": null, "below_conduction_band_eV": null}, {"charges": "-1/-2", "above_valence_band_eV": 0.98, "below_conduction_band_eV": 2.63}]}, "ground_state": {"method": "r²SCAN", "program": "our DFT code", "energy_above_hull_meV_per_atom": 10, "magnetic_order": "none"}, "notes_on_the_results": {"notes": ["VASP then ran HSE06 on four of the defect's structures and on the perfect cell, with the atoms held. Those are the states that were stable in r²SCAN or might become so, and the hybrid hasn't tested any other charge. The valence-band top is the perfect cell's highest level, moved by r²SCAN's step from its k-point to the true top, and the gap of 3.6 eV is HSE06's by our DFT code.", "As the Fermi level rises through the gap, the defect's charge seems to go from +2 to −1, then −2. (+2/−1) isn't settled: at a charge of 0, a further hole may well be held like the one before it, but this method can't show by how much. The charge of +2 may not be stable at all, since the state at a charge of 0 may lie lower. (−1/−2) lies 0.98 eV above the valence-band top and 2.63 eV below the conduction-band bottom.", "Counting from the valence-band top, the study from r²SCAN's energies, in the same gap, has (+2/−1) unsettled at 0.29 eV; (−1/−2) at 1.26 eV. That study's energy at a charge of −1 isn't plain r²SCAN's, whose self-interaction tends to spread a carrier. The trapped hole's energy is taken from its orbital, as calculated in the same structure without that carrier. Not all of that study's levels are settled.", "At a charge of −2, its 4 nearest Se (at first 2.45 Å away) move about 0.1 Å inwards. At a charge of −1, with one unpaired electron and 35% of the atoms' spin on one Se, its 4 nearest Se (at first 2.45 Å away) move about 0.05 Å inwards. At a charge of +2, one Se atom nearby moves 2.9 Å, into the empty site, and then has 3 Se at 2.48 to 2.60 Å.", "At a charge of −1 a carrier has a wide orbital, which in so small a cell gains up to 0.14 eV too much by exchange with itself, so it may be bound that much less. With self-interaction taken out, the study in r²SCAN traps a hole 1.26 eV from the valence-band top, at a charge of −1. Methods can differ by half an eV or more on such a carrier, even on one structure.", "These further numbers aren't settled. By HSE06's own states, at +2, −1 and −2, (+2/−1) lies 0.47 eV above the valence-band top. The energy of so spread a hole depends on the cell. At its one k-point, the perfect crystal's highest filled level lies 0.16 eV below the valence-band top, and the hole gains up to 0.14 eV by exchange with itself.", "At a charge of +2 it has in effect become Se on Zn's site beside a vacancy of Se. No barrier to that change was calculated, so a plain vacancy may persist, with other levels. Only the nearest neighbours are listed, so longer bonds may be left out.", "HSE06 often makes so wide a gap too narrow, by a few tenths of an eV or, in the widest, by over 2 eV, so levels may lie further from one edge or both than is given, and one just inside the true gap may be missed."]}, "run_times": {"this_property": ["Our DFT code, r²SCAN single point (8 atoms, 75 k-points): 7 s on 4 vCPUs (AMD EPYC).", "Our DFT code, HSE06 single point with band energies (8 atoms, 32 k-points, bands at 1 k-point): 26 s on 16 vCPUs (AMD EPYC).", "Our DFT code, r²SCAN single point with band energies (8 atoms, 147 k-points, bands at 4 k-points): 8 s on 4 vCPUs (AMD EPYC).", "Our DFT code, r²SCAN DFPT Γ-point phonons, permittivity and Born charges with their ground state (8 atoms, 75 k-points, further k-points of its own for the field's response): 17 s on 16 vCPUs (AMD EPYC).", "pydefect, finite-size charge corrections, 44 runs: 2 to 5 s each on 4 vCPUs, summing to 1.9 min.", "Its runs, timed or not, include those on the perfect crystal, and the semilocal search for the defect's structures."]}}